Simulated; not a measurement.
{"formula": "Sc2O3", "space_group": "Ia-3", "property": "a dopant's or impurity's charge states, levels and formation energy", "of": {"defect": "Rh on Sc's site", "site": ["Sc", "8a", 0, 0, 0]}, "series": ["Guests on Sc's site in Sc2O3 (Ia-3)", "Rh on Sc's site in different crystals"], "results": {"r²SCAN": {"method": {"name": "r²SCAN supercell at one k-point, searched from several starting structures in PBEsol, corrected for its size, and set against HSE06's band edges", "program": "VASP 6.6.1 for the supercells and the alignment of the band edges, and our DFT code for the host's permittivities, gap in HSE06 and competing phases, with our own scripts for the search, the relaxations and the size correction", "known_error": "As it's run here, against 33 measured levels of 4d and 5d metals on a site (21 in Si or Ge), this method was 0.18 eV off on average, or 14% of the gap (35% at worst), and mostly too high, where guessing mid-gap is 26% off. Any that it didn't find in the gap (5) count as at its edge. That passed our mark. The tests of the method as it's run here weren't blind: the calculation, and our rules for which values count, were refined after results on those cases had been seen, though nothing was fitted to them. Formation energies were checked only for 8 interstitial 3d metals in Si, and were 0.43 eV (16%) from measured ones on average, and mostly too low.", "formation_energies": "They are VASP's, all raised by 0.06 eV, which is our DFT code's difference from it on single points at a charge of 0, each with its own elements. That is because VASP's PAW files here are lighter. At a charge of −4 the shifted energy still lies about 0.20 eV above our DFT code's."}, "values": {"host_band_gap_in_HSE06_eV": 5.69, "stable_charges": [3, 2, 1, 0, -1, -2, -4], "further_charges_may_be_stable": true, "transition_levels": [{"charges": "+3/+2", "above_valence_band_eV": 0.49, "below_conduction_band_eV": 5.2}, {"charges": "+2/+1", "above_valence_band_eV": 1.08, "below_conduction_band_eV": 4.61}, {"charges": "+1/0", "above_valence_band_eV": 1.81, "below_conduction_band_eV": 3.89}, {"charges": "0/-1", "above_valence_band_eV": 4.1, "below_conduction_band_eV": 1.59}, {"charges": "-1/-2", "above_valence_band_eV": 4.36, "below_conduction_band_eV": 1.34}, {"charges": "-2/-4", "above_valence_band_eV": 5.18, "below_conduction_band_eV": 0.52}], "formation_energy_with_fermi_level_at_valence_band_top_eV": {"+3": -3.16, "+2": -2.67, "+1": -1.58, "0": 0.22, "-1": 4.33, "-2": 8.68, "-3": 14.1, "-4": 19.04}, "formation_energy_with_fermi_level_in_mid_gap_eV": 0.22, "growth_for_these_energies": {"favours_the_defect": "most", "chemical_potentials_from_elements_at_0_K_eV": {"Rh": 0.0, "Sc": -7.41}, "in_equilibrium_with": ["solid Rh₂O₃ from the Materials Project"]}, "unpaired_electrons": {"+3": 3, "+2": 2, "+1": 1, "0": 0, "-1": 1, "-2": 2, "-4": 0}, "capture_of_a_carrier": {"charge_before": 1, "captures": "electron", "zero_phonon_line_eV": 3.89, "relaxation_energy_eV": 0.74, "mean_phonon_energy_meV": 75, "huang_rhys_factor": 9.8, "classical_barrier_to_nonradiative_capture_eV": 3.35, "emission_peak_if_radiative_eV": 3.15, "emission_width_at_300_K_eV": 0.59}}, "bader_charges": {"method": "Bader's partition of r²SCAN's density in our DFT code, on VASP's structures and spins, in units of e. They are usually much smaller than formal charges.", "by_the_cell's_charge": {"+3": {"guest": 1.98, "atom_that_it_replaces": 2.1, "nearest_neighbours": [{"element": "O", "count": 6, "mean_charge": -1.12, "in_the_perfect_crystal": -1.4}]}, "+2": {"guest": 1.86, "atom_that_it_replaces": 2.1, "nearest_neighbours": [{"element": "O", "count": 6, "mean_charge": -1.18, "in_the_perfect_crystal": -1.4}]}, "+1": {"guest": 1.65, "atom_that_it_replaces": 2.1, "nearest_neighbours": [{"element": "O", "count": 6, "mean_charge": -1.23, "in_the_perfect_crystal": -1.4}]}, "0": {"guest": 1.36, "atom_that_it_replaces": 2.1, "nearest_neighbours": [{"element": "O", "count": 6, "mean_charge": -1.28, "in_the_perfect_crystal": -1.4}]}, "−1": {"guest": 1.02, "atom_that_it_replaces": 2.1, "nearest_neighbours": [{"element": "O", "count": 6, "mean_charge": -1.31, "in_the_perfect_crystal": -1.4}]}, "−2": {"guest": 0.66, "atom_that_it_replaces": 2.1, "nearest_neighbours": [{"element": "O", "count": 6, "mean_charge": -1.35, "in_the_perfect_crystal": -1.4}]}, "−4": {"guest": -0.28, "atom_that_it_replaces": 2.1, "nearest_neighbours": [{"element": "O", "count": 2, "mean_charge": -1.31, "in_the_perfect_crystal": -1.4}]}}}, "second_code": {"method": "Our DFT code repeated the stable states in r²SCAN as single points on VASP's structures and spins, with its own PAW files and its own energies of the elements. It then searched each for a lower electronic state, with the spin free and the atoms held. The structures, the band edges, any change in a larger supercell and any hydrogen-like estimate are taken from the first calculation, so those aren't checked.", "levels_above_valence_band": {"(+3/+2)": {"VASP_eV": 0.49, "dft_eV": 0.54, "difference_as_percent_of_the_gap": 0.8}, "(+2/+1)": {"VASP_eV": 1.08, "dft_eV": 1.11, "difference_as_percent_of_the_gap": 0.5}, "(+1/0)": {"VASP_eV": 1.81, "dft_eV": 1.84, "difference_as_percent_of_the_gap": 0.5}, "(0/−1)": {"VASP_eV": 4.1, "dft_eV": 4.04, "difference_as_percent_of_the_gap": -1.1}, "(−1/−2)": {"VASP_eV": 4.36, "dft_eV": 4.27, "difference_as_percent_of_the_gap": -1.5}, "(−2/−4)": {"VASP_eV": 5.18, "dft_eV": 5.15, "difference_as_percent_of_the_gap": -0.4}}, "formation_energy_from_the_elements_in_mid_gap": {"VASP_eV": 7.58, "dft_eV": 7.64, "difference_as_percent": 0.8}, "search_by_charge": {"+3": "It found no state more than 0.05 eV lower.", "+2": "It found no state more than 0.05 eV lower.", "+1": "It found no state more than 0.05 eV lower.", "0": "It found no state more than 0.05 eV lower.", "−1": "It found no state more than 0.05 eV lower.", "−2": "It found no state more than 0.05 eV lower.", "−4": "It found no state more than 0.05 eV lower."}}, "g0w0": {"method": "Our DFT code ran G₀W₀ from r²SCAN, without spin–orbit coupling, on the host's own cell, with a k-mesh of 2×2×2, and on the defect's closed shells, with the supercell's 80 sites and one k-point. A closed shell's quasiparticle gives the level with the atoms held, and our own code corrects that for the cell's size, taking its charge as a point. VASP's energy of the relaxation that follows is added where an electron leaves, and subtracted where one arrives. A level that takes several electrons at once is the mean of its steps. These levels weren't converged in the cell's size or checked against measurements, and a d or f level can depend strongly on the functional from which G₀W₀ starts.", "host's_gap_eV": 6.34, "levels": {"(+1/0)": {"r²SCAN's_level_as_percent_of_HSE06's_gap": 32, "G₀W₀'s_level_above_its_valence_band_eV": 1.99, "as_percent_of_its_gap": 31, "steps": [{"from_charge": 0, "to_charge": 1, "G₀W₀'s_level_with_the_atoms_held_eV": 1.28, "r²SCAN's_relaxation_energy_eV": 0.71}]}, "(0/−1)": {"r²SCAN's_level_as_percent_of_HSE06's_gap": 72, "G₀W₀'s_level_above_its_valence_band_eV": 4.38, "as_percent_of_its_gap": 69, "steps": [{"from_charge": 0, "to_charge": -1, "G₀W₀'s_level_with_the_atoms_held_eV": 5.64, "r²SCAN's_relaxation_energy_eV": 1.26}]}}}}, "HSE06": {"method": {"name": "HSE06 supercell at one k-point, with the atoms relaxed from where r²SCAN left them after a search in PBEsol, and also from where the other hybrid did, and corrected for its size", "program": "Our DFT code, after the semilocal runs in VASP 6.6.1, with our own scripts for the search, the relaxations and the size correction", "known_error": "As it's run here, against 33 measured levels of 4d and 5d metals on a site (21 in Si or Ge), this method was 0.12 eV off on average, or 10% of the gap (32% at worst), and mostly too high, where guessing mid-gap is 26% off. Any that it didn't find in the gap (6) count as at its edge. That passed our mark. The tests of the method as it's run here weren't blind: the calculation, and our rules for which values count, were refined after results on those cases had been seen, though nothing was fitted to them."}, "values": {"host_band_gap_eV": 5.71, "stable_charges": null, "transition_levels": [{"charges": "+2/+1", "above_valence_band_eV": 0.73, "below_conduction_band_eV": 4.98}, {"charges": "+1/0", "above_valence_band_eV": 1.66, "below_conduction_band_eV": 4.05}, {"charges": "0/-1", "above_valence_band_eV": 4.05, "below_conduction_band_eV": 1.66}, {"charges": "-1/-2", "above_valence_band_eV": 4.41, "below_conduction_band_eV": 1.3}, {"charges": "-2/-4", "above_valence_band_eV": 5.41, "below_conduction_band_eV": 0.3}], "capture_of_a_carrier": {"charge_before": -1, "captures": "hole", "zero_phonon_line_eV": 4.05, "relaxation_energy_eV": 1.59, "mean_phonon_energy_meV": 56, "huang_rhys_factor": 28.2, "classical_barrier_to_nonradiative_capture_eV": 0.95, "emission_peak_if_radiative_eV": 2.46, "emission_width_at_300_K_eV": 0.79}}}, "DD-RSH-CAM": {"method": {"name": "DD-RSH-CAM supercell at one k-point, with the atoms relaxed from where r²SCAN left them after a search in PBEsol, and also from where the other hybrid did, and corrected for its size", "program": "Our DFT code, after the semilocal runs in VASP 6.6.1, with our own scripts for the search, the relaxations and the size correction", "known_error": "As it's run here, against 31 measured levels of 4d and 5d metals on a site (21 in Si or Ge), this method was 0.17 eV off on average, or 13% of the gap (32% at worst), and mostly too high, where guessing mid-gap is 25% off. Any that it didn't find in the gap (6) count as at its edge. That passed our mark. It gave no value for 2 more. The tests of the method as it's run here weren't blind: the calculation, and our rules for which values count, were refined after results on those cases had been seen, though nothing was fitted to them."}, "values": {"host_band_gap_eV": 7.28, "stable_charges": null, "transition_levels": [{"charges": "+2/+1", "above_valence_band_eV": 1.24, "below_conduction_band_eV": 6.04}, {"charges": "+1/0", "above_valence_band_eV": 2.25, "below_conduction_band_eV": 5.02}, {"charges": "0/-1", "above_valence_band_eV": 4.71, "below_conduction_band_eV": 2.57}, {"charges": "-1/-2", "above_valence_band_eV": 5.08, "below_conduction_band_eV": 2.2}, {"charges": "-2/-4", "above_valence_band_eV": 6.71, "below_conduction_band_eV": 0.57}], "capture_of_a_carrier": {"charge_before": -1, "captures": "hole", "zero_phonon_line_eV": 4.71, "relaxation_energy_eV": 1.73, "mean_phonon_energy_meV": 57, "huang_rhys_factor": 30.4, "classical_barrier_to_nonradiative_capture_eV": 1.28, "emission_peak_if_radiative_eV": 2.98, "emission_width_at_300_K_eV": 0.82}}}}, "formation_energy_from_the_elements_in_mid_gap": {"about": "The guest comes from its element at 0 K, and any atom that it replaces returns to its own, so no compound limits their chemical potentials. The Fermi level is in the middle of HSE06's gap, and each method has its own lowest charge there. The elements have r²SCAN's structures and magnetic orders in each method, but for weak moments and moves worth under 0.05 eV, and any change that r²SCAN found in a larger supercell is added in each. Unless it's noted otherwise, the r²SCAN and rev-vdW-DF2 values are VASP's, shifted by our DFT code's difference from it on single points in r²SCAN. The HSE06 value comes from the same code and supercells as its levels, with no dispersion forces. The rev-vdW-DF2 value comes from single points in VASP on r²SCAN's structures and spins, at each charge within 0.5 eV of the lowest in r²SCAN. HSE06's and rev-vdW-DF2's formation energies haven't been checked against measurements. HSE06's value rests on elemental Rh and Sc, and a hybrid is poorly suited to a metal with partly filled d bands.", "r²SCAN": {"program": "VASP, shifted towards our DFT code", "charge": 0, "energy_eV": 7.64}, "HSE06": {"program": "our DFT code", "charge": 0, "energy_eV": 7.23, "by_charge_with_fermi_level_at_valence_band_top_eV": {"+2": 4.84, "+1": 5.57, "0": 7.23, "−1": 11.29, "−2": 15.7, "−4": 26.52}}, "rev-vdW-DF2": {"program": "VASP, shifted towards our DFT code", "charge": 0, "energy_eV": 7.61}, "agreement": {"on_the_sign": "they agree", "spread_eV": 0.41, "spread_as_percent_of_the_mean_size": 5}}, "explaining_quantities": {"about": "These are for the first supercell, and the charges that came out stable, except those whose energy is only an estimate. Each functional relaxes from the last one's structure, and stops once it's predicted to gain under 8 meV more (16 in r²SCAN, after its first step), so distances may be a few hundredths of an Å off its own minimum, or still the last one's. One k-point can split bonds that should be equal, by as much as 6% for a soft centre in a narrow gap, and so a splitting of that size doesn't show a real distortion. A guest's move off its site may be false too. Orbitals are Kohn–Sham ones at the supercell's one k-point, which misses the band edges, and count from that functional's own valence-band top with no correction for the cell's charge, so they aren't transition levels. The nearest atoms needn't all be bonded.", "host_band_edges_on_r²SCAN's_structure_with_the_mean_potentials_aligned": {"r²SCAN": {"valence_band_top_eV": 0.0, "conduction_band_bottom_eV": 4.45}, "HSE06": {"valence_band_top_eV": -0.68, "conduction_band_bottom_eV": 5.02}}, "host_static_permittivity_in_r²SCAN_principal_values": [15.6, 15.6, 15.6], "r²SCAN": {"moments_and_shares": "within VASP's atomic spheres", "nearest_atoms_of_the_replaced_atom_Å": {"O": [2.12, 2.12, 2.12, 2.12, 2.12, 2.12]}, "by_charge": {"+3": {"nearest_atoms_Å": {"O": [1.95, 1.95, 1.95, 1.95, 1.95, 1.95]}, "guest_off_its_site_Å": 0.0, "largest_move_of_a_host_atom_Å": 0.19, "the_cell's_moment_μB": 3, "moment_on_the_guest_μB": 1.44, "highest_filled_orbital": {"eV": -0.14, "percent_on_the_guest": 0}, "lowest_empty_orbital": {"eV": 0.28, "percent_on_the_guest": 43}}, "+2": {"no_atom_moved_in_this_functional": true, "nearest_atoms_Å": {"O": [1.98, 1.98, 1.98, 1.98, 1.98, 1.98]}, "guest_off_its_site_Å": 0.0, "largest_move_of_a_host_atom_Å": 0.15, "the_cell's_moment_μB": 2, "moment_on_the_guest_μB": 1.27, "highest_filled_orbital": {"eV": 0.26, "percent_on_the_guest": 45}, "lowest_empty_orbital": {"eV": 0.68, "percent_on_the_guest": 60}}, "+1": {"nearest_atoms_Å": {"O": [2.01, 2.01, 2.02, 2.02]}, "guest_off_its_site_Å": 0.0, "largest_move_of_a_host_atom_Å": 0.12, "the_cell's_moment_μB": 1, "moment_on_the_guest_μB": 0.75, "highest_filled_orbital": {"eV": 0.76, "percent_on_the_guest": 63}, "lowest_empty_orbital": {"eV": 1.21, "percent_on_the_guest": 69}}, "0": {"no_atom_moved_in_this_functional": true, "nearest_atoms_Å": {"O": [2.08, 2.08, 2.08, 2.08, 2.08, 2.08]}, "guest_off_its_site_Å": 0.0, "largest_move_of_a_host_atom_Å": 0.04, "the_cell's_moment_μB": 0, "highest_filled_orbital": {"eV": 1.34, "percent_on_the_guest": 73}, "lowest_empty_orbital": {"eV": 3.98, "percent_on_the_guest": 61}}, "-1": {"nearest_atoms_Å": {"O": [2.13, 2.13, 2.13, 2.14, 2.36, 2.37]}, "guest_off_its_site_Å": 0.0, "largest_move_of_a_host_atom_Å": 0.26, "the_cell's_moment_μB": 1, "moment_on_the_guest_μB": 0.83, "highest_filled_orbital": {"eV": 2.68, "percent_on_the_guest": 68}, "lowest_empty_orbital": {"eV": 3.91, "percent_on_the_guest": 65}}, "-2": {"nearest_atoms_Å": {"O": [2.34, 2.34, 2.34, 2.34, 2.34, 2.35]}, "guest_off_its_site_Å": 0.02, "largest_move_of_a_host_atom_Å": 0.24, "the_cell's_moment_μB": 2, "moment_on_the_guest_μB": 1.73, "highest_filled_orbital": {"eV": 2.86, "percent_on_the_guest": 72}, "lowest_empty_orbital": {"eV": 4.72, "percent_on_the_guest": 0}}, "-4": {"nearest_atoms_Å": {"O": [2.09, 2.67, 2.72], "Sc": [2.54, 2.64]}, "guest_off_its_site_Å": 1.21, "largest_move_of_a_host_atom_Å": 0.58, "the_cell's_moment_μB": 0, "highest_filled_orbital": {"eV": 3.27, "percent_on_the_guest": 78}, "lowest_empty_orbital": {"eV": 4.82, "percent_on_the_guest": 1}}}}, "HSE06": {"moments_and_shares": "Hirshfeld's and Voronoi's, in our DFT code", "nearest_atoms_of_the_replaced_atom_Å": {"O": [2.12, 2.12, 2.12, 2.12, 2.12, 2.12]}, "by_charge": {"+4": {"is_settled": false, "nearest_atoms_Å": {"O": [1.91, 1.91, 1.92, 1.93, 1.93, 1.93]}, "guest_off_its_site_Å": 0.01, "largest_move_of_a_host_atom_Å": 0.23, "the_cell's_moment_μB": 4, "moment_on_the_guest_μB": 1.54, "highest_filled_orbital": {"eV": -0.08, "percent_on_the_guest": 0}, "lowest_empty_orbital": {"eV": 1.21, "percent_on_the_guest": 45}}, "+2": {"is_settled": false, "nearest_atoms_Å": {"O": [1.96, 1.96, 1.96, 1.96, 1.96, 1.96]}, "guest_off_its_site_Å": 0.0, "largest_move_of_a_host_atom_Å": 0.17, "the_cell's_moment_μB": 2, "moment_on_the_guest_μB": 1.26, "highest_filled_orbital": {"eV": 0.06, "percent_on_the_guest": 22}, "lowest_empty_orbital": {"eV": 1.75, "percent_on_the_guest": 57}}, "+1": {"is_settled": false, "nearest_atoms_Å": {"O": [1.99, 1.98, 1.99, 1.99]}, "guest_off_its_site_Å": 0.0, "largest_move_of_a_host_atom_Å": 0.14, "the_cell's_moment_μB": 1, "moment_on_the_guest_μB": 0.73, "highest_filled_orbital": {"eV": 0.44, "percent_on_the_guest": 47}, "lowest_empty_orbital": {"eV": 2.58, "percent_on_the_guest": 65}}, "0": {"is_settled": false, "no_atom_moved_in_this_functional": true, "nearest_atoms_Å": {"O": [2.08, 2.08, 2.08, 2.08, 2.08, 2.08]}, "guest_off_its_site_Å": 0.0, "largest_move_of_a_host_atom_Å": 0.04, "the_cell's_moment_μB": 0, "highest_filled_orbital": {"eV": 1.02, "percent_on_the_guest": 60}, "lowest_empty_orbital": {"eV": 5.33, "percent_on_the_guest": 50}}, "-1": {"is_settled": false, "nearest_atoms_Å": {"O": [2.13, 2.13, 2.13, 2.13, 2.38, 2.38]}, "guest_off_its_site_Å": 0.0, "largest_move_of_a_host_atom_Å": 0.27, "the_cell's_moment_μB": 1, "moment_on_the_guest_μB": 0.8, "highest_filled_orbital": {"eV": 2.48, "percent_on_the_guest": 57}, "lowest_empty_orbital": {"eV": 5.42, "percent_on_the_guest": 54}}, "-2": {"is_settled": false, "nearest_atoms_Å": {"O": [2.36, 2.36, 2.36, 2.36, 2.36, 2.36]}, "guest_off_its_site_Å": 0.01, "largest_move_of_a_host_atom_Å": 0.26, "the_cell's_moment_μB": 2, "moment_on_the_guest_μB": 1.68, "highest_filled_orbital": {"eV": 2.72, "percent_on_the_guest": 62}, "lowest_empty_orbital": {"eV": 5.99, "percent_on_the_guest": 0}}, "-4": {"is_settled": false, "nearest_atoms_Å": {"O": [2.08, 2.68, 2.77], "Sc": [2.53, 2.63]}, "guest_off_its_site_Å": 1.22, "largest_move_of_a_host_atom_Å": 0.56, "the_cell's_moment_μB": 0, "highest_filled_orbital": {"eV": 3.59, "percent_on_the_guest": 59}, "lowest_empty_orbital": {"eV": 6.09, "percent_on_the_guest": 1}}}}, "DD-RSH-CAM": {"moments_and_shares": "Hirshfeld's and Voronoi's, in our DFT code", "nearest_atoms_of_the_replaced_atom_Å": {"O": [2.12, 2.12, 2.12, 2.12, 2.12, 2.12]}, "by_charge": {"+4": {"is_settled": false, "nearest_atoms_Å": {"O": [1.88, 1.89, 1.9, 1.9, 1.91, 1.91]}, "guest_off_its_site_Å": 0.0, "largest_move_of_a_host_atom_Å": 0.26, "the_cell's_moment_μB": 4, "moment_on_the_guest_μB": 1.75, "highest_filled_orbital": {"eV": -0.08, "percent_on_the_guest": 0}, "lowest_empty_orbital": {"eV": 2.51, "percent_on_the_guest": 51}}, "+2": {"is_settled": false, "nearest_atoms_Å": {"O": [1.95, 1.95, 1.96, 1.95, 1.96, 1.96]}, "guest_off_its_site_Å": 0.0, "largest_move_of_a_host_atom_Å": 0.18, "the_cell's_moment_μB": 2, "moment_on_the_guest_μB": 1.44, "highest_filled_orbital": {"eV": -0.07, "percent_on_the_guest": 10}, "lowest_empty_orbital": {"eV": 3.16, "percent_on_the_guest": 62}}, "+1": {"is_settled": false, "nearest_atoms_Å": {"O": [1.98, 1.98, 1.98, 1.98]}, "guest_off_its_site_Å": 0.0, "largest_move_of_a_host_atom_Å": 0.15, "the_cell's_moment_μB": 1, "moment_on_the_guest_μB": 0.81, "highest_filled_orbital": {"eV": 0.18, "percent_on_the_guest": 39}, "lowest_empty_orbital": {"eV": 4.19, "percent_on_the_guest": 69}}, "0": {"is_settled": false, "nearest_atoms_Å": {"O": [2.07, 2.07, 2.07, 2.07, 2.07, 2.07]}, "guest_off_its_site_Å": 0.0, "largest_move_of_a_host_atom_Å": 0.05, "the_cell's_moment_μB": 0, "highest_filled_orbital": {"eV": 0.69, "percent_on_the_guest": 53}, "lowest_empty_orbital": {"eV": 6.92, "percent_on_the_guest": 48}}, "-1": {"is_settled": false, "nearest_atoms_Å": {"O": [2.13, 2.13, 2.13, 2.13, 2.39, 2.39]}, "guest_off_its_site_Å": 0.0, "largest_move_of_a_host_atom_Å": 0.28, "the_cell's_moment_μB": 1, "moment_on_the_guest_μB": 0.83, "highest_filled_orbital": {"eV": 2.25, "percent_on_the_guest": 52}, "lowest_empty_orbital": {"eV": 7.01, "percent_on_the_guest": 53}}, "-2": {"is_settled": false, "nearest_atoms_Å": {"O": [2.37, 2.37, 2.37, 2.37, 2.37, 2.37]}, "guest_off_its_site_Å": 0.0, "largest_move_of_a_host_atom_Å": 0.27, "the_cell's_moment_μB": 2, "moment_on_the_guest_μB": 1.74, "highest_filled_orbital": {"eV": 2.75, "percent_on_the_guest": 85}, "lowest_empty_orbital": {"eV": 7.55, "percent_on_the_guest": 0}}, "-4": {"is_settled": false, "nearest_atoms_Å": {"O": [2.07, 2.69, 2.84], "Sc": [2.53, 2.63]}, "guest_off_its_site_Å": 1.22, "largest_move_of_a_host_atom_Å": 0.55, "the_cell's_moment_μB": 0, "highest_filled_orbital": {"eV": 4.16, "percent_on_the_guest": 56}, "lowest_empty_orbital": {"eV": 7.65, "percent_on_the_guest": 1}}}}}, "structure": {"host": {"relaxed_in": "r²SCAN", "relaxed_by": "our DFT code", "cell": {"a": 9.834}, "sites": [["Sc", "8a", 0, 0, 0], ["Sc", "24d", 0.2859, 0, 0.25], ["O", "48e", 0.0955, 0.1415, 0.6312]], "starting_structure": "a measured one from the Crystallography Open Database"}, "defect_in_r²SCAN": {"supercell_vectors_Å": [[0.0, 0.0, -9.834], [0.0, 9.834, 0.0], [9.834, 0.0, 0.0]], "the_16_nearest_atoms_from_the_guest_by_charge_Å": {"+3": [["O", -0.79, 1.31, 1.21], ["O", 0.79, -1.31, -1.21], ["O", -1.31, -1.21, 0.8], ["O", 1.31, 1.21, -0.8], ["O", -1.21, 0.8, -1.31], ["O", 1.21, -0.8, 1.31], ["Sc", 0.01, -2.49, 2.12], ["Sc", -2.12, -0.01, 2.5], ["Sc", -2.5, 2.12, 0.0], ["Sc", -0.01, 2.5, -2.13], ["Sc", 2.5, -2.12, -0.01], ["Sc", 2.12, 0.01, -2.5], ["Sc", 2.49, 2.83, 0.05], ["Sc", 2.84, 0.05, 2.49], ["Sc", -2.49, -2.84, -0.05], ["Sc", -2.84, -0.05, -2.49]], "+2": [["O", 1.32, 1.23, -0.82], ["O", -1.32, -1.23, 0.83], ["O", -1.23, 0.83, -1.32], ["O", 0.83, -1.32, -1.23], ["O", 1.23, -0.83, 1.32], ["O", -0.83, 1.32, 1.23], ["Sc", -0.01, 2.48, -2.11], ["Sc", 2.11, 0.01, -2.48], ["Sc", -2.48, 2.11, 0.01], ["Sc", 0.01, -2.48, 2.11], ["Sc", -2.11, -0.01, 2.48], ["Sc", 2.48, -2.11, -0.01], ["Sc", 2.82, 0.04, 2.48], ["Sc", -2.82, -0.04, -2.48], ["Sc", -0.04, -2.48, -2.82], ["Sc", 0.04, 2.48, 2.83]], "+1": [["O", 1.25, -0.86, 1.32], ["O", -1.25, 0.85, -1.32], ["O", -1.35, -1.24, 0.86], ["O", 1.34, 1.23, -0.87], ["O", -0.89, 1.34, 1.26], ["O", 0.89, -1.34, -1.26], ["Sc", 0.01, -2.46, 2.08], ["Sc", -0.01, 2.46, -2.09], ["Sc", -2.46, 2.1, 0.02], ["Sc", 2.46, -2.11, -0.02], ["Sc", -2.1, 0.0, 2.47], ["Sc", 2.1, 0.0, -2.48], ["Sc", 0.02, 2.46, 2.81], ["Sc", 2.46, 2.81, 0.03], ["Sc", 2.81, 0.03, 2.46], ["Sc", -2.46, -2.82, -0.03]], "0": [["O", 0.91, -1.37, -1.27], ["O", 1.37, 1.27, -0.91], ["O", -0.91, 1.36, 1.27], ["O", -1.27, 0.92, -1.36], ["O", 1.27, -0.91, 1.37], ["O", -1.37, -1.27, 0.92], ["Sc", 2.08, 0.01, -2.44], ["Sc", -0.01, 2.45, -2.08], ["Sc", 0.01, -2.45, 2.09], ["Sc", -2.45, 2.09, 0.01], ["Sc", -2.08, -0.01, 2.45], ["Sc", 2.45, -2.09, -0.01], ["Sc", -2.8, -0.01, -2.45], ["Sc", -0.02, -2.45, -2.8], ["Sc", -2.45, -2.8, -0.01], ["Sc", 2.45, 2.8, 0.02]], "-1": [["O", 1.3, -0.97, 1.39], ["O", -1.3, 0.96, -1.39], ["O", 1.42, 1.27, -0.97], ["O", -1.42, -1.27, 0.96], ["O", -1.1, 1.56, 1.39], ["O", 1.1, -1.57, -1.4], ["Sc", 0.0, -2.43, 2.08], ["Sc", 0.0, 2.43, -2.09], ["Sc", -2.1, 0.04, 2.45], ["Sc", 2.09, -0.04, -2.45], ["Sc", 2.46, -2.11, -0.01], ["Sc", -2.46, 2.11, 0.01], ["Sc", 2.44, 2.79, 0.0], ["Sc", 2.79, 0.0, 2.44], ["Sc", -2.44, -2.79, -0.01], ["Sc", -2.79, 0.0, -2.44]], "-2": [["O", 1.1, -1.54, -1.37], ["O", -1.54, -1.36, 1.1], ["O", -1.36, 1.11, -1.54], ["O", -1.08, 1.56, 1.38], ["O", 1.39, -1.08, 1.56], ["O", 1.56, 1.39, -1.08], ["Sc", -0.02, -2.43, 2.11], ["Sc", -2.09, 0.04, 2.45], ["Sc", -2.43, 2.11, -0.02], ["Sc", 2.11, -0.01, -2.43], ["Sc", 2.45, -2.09, 0.04], ["Sc", 0.04, 2.45, -2.09], ["Sc", -2.44, -2.79, 0.02], ["Sc", -2.79, 0.02, -2.44], ["Sc", 0.02, -2.44, -2.8], ["Sc", 0.0, 2.46, 2.81]], "-4": [["O", -0.43, -1.22, 1.61], ["O", -0.28, 1.5, -1.42], ["Sc", -1.69, 0.13, -1.89], ["Sc", -1.31, 2.27, 0.35], ["O", -0.01, 1.91, 1.86], ["O", 2.2, -1.31, -0.91], ["Sc", -1.32, -2.52, 0.37], ["O", -2.65, -1.17, -0.42], ["Sc", -0.99, 0.32, 2.8], ["O", 2.69, 1.67, -0.68], ["O", -0.22, -0.69, -3.17], ["Sc", 1.03, -2.12, -2.29], ["O", 2.47, -0.85, 2.01], ["O", -2.62, 1.18, 1.88], ["Sc", 1.2, 2.73, -1.7], ["O", 0.18, -3.35, -0.86]]}}}, "notes": {"on all the methods": ["Charges from +4 to −4 were calculated, in a supercell of 80 atoms whose images lie 9.8 Å apart. There, at one mean-value k-point, away from Γ, VASP relaxed 139 defect structures with PBEsol, and then, with r²SCAN, the best at each charge that the defect held. A relaxation stops, often at its first step in the second functional, once it is predicted to gain under 4 meV more in the first or 8 meV in the second (16 after its first step), and that gain is counted. One that runs out of steps may have up to 50 meV left. The size correction (after Kumagai and Oba) uses a static permittivity of 15.6. Of the structures in PBEsol, 40 began from random distortions on the reported site, at charges of +3, +2, +1, 0, −1, −2, −3 and −4. Where PBEsol left other forms near the best there, the lowest few were relaxed in r²SCAN too. Last, eight in PBEsol began from the best structure of a nearby charge. That stage found no clearly lower state that is counted. Each of two sites of Sc had its own search through the charges. The numbers here are for the site Sc1, on which the defect costs least in r²SCAN, to within 0.1 eV, in mid-gap.", "With r²SCAN, VASP also ran the states that are stable or nearly so in a larger supercell, of 160 atoms whose images lie 13.9 Å apart, but not every run there finished and came to rest. So they all keep the first cell's energies.", "The levels on the other site are only for information, and are from r²SCAN's energies, counted from HSE06's valence-band top. On Sc2 it costs 0.73 eV more in mid-gap, and has (+3/+2) at 0.55 eV; (+2/+1) at 1.13 eV; (+1/0) at 2.14 eV; (0/−1) at 3.53 eV; (−1/−2) at 4.16 eV; (−2/−3) at 4.86 eV; (−3/−4) at 4.97 eV.", "An electron that might trap itself beside it wasn't sought.", "Only the nearest neighbours are listed, so longer bonds may be left out.", "An element's sites are numbered in the order in which the structure lists them.", "Every value leaves out spin–orbit coupling, which in r²SCAN hardly changes the host's gap.", "The host was relaxed with its symmetry kept. On a coarser k-mesh that both codes took, VASP's gap with the supercell's PAW files differs from our DFT code's in HSE06 by −0.010 eV (−0.2%), and in DD-RSH-CAM by +0.015 eV (+0.2%).", "DD-RSH-CAM's share of exact exchange comes from the electronic permittivity in r²SCAN, and wasn't made self-consistent. Fitted to the screening in the random-phase approximation on r²SCAN's bands, its inverse range is 1.45 Å⁻¹.", "The search can still miss a lower structure. In 91 settled defects of a random sample, twelve further random starting structures at each charge that they held lowered the least energy at some Fermi level by over 0.1 eV in 11, in r²SCAN's first supercell. The median of those falls was 0.4 eV (17% of the gap), and the largest 1.9 eV. Counting unstable charges too, 27 of 424 states fell by over 0.1 eV. This record's values include no such further random structures.", "To scale any error here, 0.1 eV is 1.8% of this crystal's gap in HSE06. The tests and other runs of ours that the methods' notes cite mostly used earlier builds of the programs."], "on r²SCAN": ["At a charge of +4, HSE06's search found another spin lower, by up to 1.25 eV. That may not have been run or counted in r²SCAN, so its energy there may be too high, and a level wrong or missing.", "Aligned by the mean electrostatic potential, HSE06's valence-band top lies 0.68 eV below r²SCAN's, and its conduction-band bottom 0.57 eV above r²SCAN's, whose gap is 4.45 eV with the supercell's settings. Unless it is said below, a deep level stays put while those edges move, so its depth changes by that edge's shift.", "The level (−2/−4) takes more than one electron at once (negative U), and there the charge −3 lies 0.24 eV higher.", "At a charge of 0, it has 6 O at 2.08 Å, where Sc had 6 O at 2.12 Å. At a charge of −1, with one unpaired electron and 82% of the atoms' spin on one Rh, it has 6 O at 2.13 to 2.37 Å, where Sc had 6 O at 2.12 Å. At a charge of +2, with two unpaired electrons and 63% of the atoms' spin on one Rh, it has 6 O at 1.98 Å, where Sc had 6 O at 2.12 Å. At a charge of −2, with two unpaired electrons and 85% of the atoms' spin on one Rh, it has 6 O at 2.34 Å, where Sc had 6 O at 2.12 Å.", "At a charge of +1 the defect can capture an electron from the conduction-band bottom, which frees 3.89 eV. The atoms then move, by 0.9 amu^½ Å in mass-weighted distance, and give 0.74 eV to phonons, so the emission peaks at 3.15 eV. Of that relaxation, 0.32 eV is the correction for the cell's size, mostly for the ions' polarisation beyond it. The motion and its forces are only those within the cell. By the forces that set off that motion, the phonons' mean energy is 75 meV, and so the Huang–Rhys factor is 9.8. That makes the band 0.56 eV wide at half its height in the cold, and 0.59 eV at 300 K. The two states' parabolas cross 3.4 eV up, which is the classical barrier to capture without light. Any error in HSE06's gap passes into these energies. Stiff modes rule the phonons' mean energy, so the Huang–Rhys factor is a lower bound. This isn't the light of a transition within Rh's own d or f shells, which wasn't calculated. In our tests of an earlier version of this method in GaN, emission peaks were 0.15 to 0.9 eV too low, or 4 to 26% of its gap.", "Where Rh has a partly filled d or f shell, its levels are less sure, since r²SCAN misplaces such a shell. At a charge of +4 a state with four unpaired electrons lay lowest in PBEsol, but had some of its charge in a band. So the one that was kept, with no unpaired electrons, may be an excited state, and that charge more stable than it seems.", "No formation energy is given at a charge of +4, where the spin that lay lowest in PBEsol had some of its charge in a band, so that the one that was kept may be an excited state.", "O₂ is taken as no richer than at 1000 K and 1 bar, and all else is at 0 K. With the Fermi level less than 1.58 eV above the valence-band top, or less than 1.37 eV below the conduction-band bottom, its energy is below zero, so it would form until it had pushed the Fermi level back.", "The size correction reaches 1.6 eV, so the energy at a charge of −4 is less sure. The level (+3/+2) lies inside r²SCAN's own valence band, and would leave the gap if it moved with that edge to HSE06's. The level (−2/−4) lies inside r²SCAN's own conduction band, and would leave the gap if it moved with that edge to HSE06's. By this method, the last hole at a charge of +3 is bound hardly more deeply, if at all, than one that traps itself in the perfect crystal, which gains 0.43 eV with its self-interaction avoided. So it may belong or pass to the host, and that charge may not be stable. Its structure at a charge of +3 and −4 isn't described here, and may differ by bonds that are broken or made. HSE06 often makes so wide a gap too narrow, by a few tenths of an eV or, in the widest, by over 2 eV, so levels may lie further from one edge or both than is given, and one just inside the true gap may be missed. The edges' error also passes into the formation energies of charged states, and of those with a shallow or localised carrier.", "The chemical potentials rest on energies at 0 K in r²SCAN, by our DFT code, of the elements, the host and any competing phases, each relaxed within its symmetry and searched for lower magnetic states in small cells. Those phases were picked from lists of known and predicted crystals by earlier calculations and learned potentials' estimates, so one may have been missed. Unmeasured cells that seem to be only the host with a little of the guest weren't counted.", "The formation energy depends only on the difference between the two chemical potentials, and other pairs may give the same."], "on HSE06": ["Our DFT code then relaxed the perfect cell and eleven of the defect's structures in HSE06, on the same lattice. The perfect cell's atoms moved by up to 0.01 Å, which gained 0.01 eV, and the defect's structures were given the same moves beforehand. The valence-band top and the gap of 5.71 eV are HSE06's by our DFT code for the crystal's own cell, whose atoms were relaxed likewise, but on a k-mesh and with its symmetry kept. That widened the gap by 0.02 eV.", "At a charge of +4 the last holes include some on the host's atoms, up to 6.5 Å from the guest. Their level of 0.05 eV is hardly deeper, if at all, than that of a hole in the perfect crystal, which we estimate at 0.29 eV. So that charge isn't counted. Whether a charge more positive than +2 is stable isn't known.", "At each structure's end our DFT code searched for a lower electronic state, with the net spin free. The atoms were held in that search, so it can miss a state that is lower only once they have moved. At a charge of +4 the state that counts is that search's, with four unpaired electrons, and lies 1.25 eV below the state with no net spin from which the search began, which is part of its gain on relaxing.", "At a charge of +4 the defect was also relaxed from the structure and spin that it has in DD-RSH-CAM, which gave no clearly lower state that it holds tightly.", "As the Fermi level rises through the gap, the defect's charge seems to go from +4 to +2, then +1, then 0, then −1, then −2, then −4. (+4/+2) isn't settled, and came out 0.05 eV above the valence-band top and 5.67 eV below the conduction-band bottom. It takes more than one electron at once, but there the charge +3 lies 0.03 eV higher, so near that a negative U isn't shown. (+2/+1) lies 0.73 eV above the valence-band top and 4.98 eV below the conduction-band bottom. (+1/0) lies 1.66 eV above the valence-band top and 4.05 eV below the conduction-band bottom. (0/−1) lies 4.05 eV above the valence-band top and 1.66 eV below the conduction-band bottom. (−1/−2) lies 4.41 eV above the valence-band top and 1.30 eV below the conduction-band bottom. (−2/−4) lies 5.41 eV above the valence-band top and 0.30 eV below the conduction-band bottom. It takes more than one electron at once (negative U), and there the charge −3 lies 0.25 eV higher.", "Counting from the valence-band top, the study from r²SCAN's energies, in HSE06's gap of 5.69 eV on r²SCAN's structure, has (+3/+2) at 0.49 eV; (+2/+1) at 1.08 eV; (+1/0) at 1.81 eV; (0/−1) at 4.10 eV; (−1/−2) at 4.36 eV; (−2/−4) at 5.18 eV.", "At a charge of 0, it has 6 O at 2.08 Å, where Sc had 6 O at 2.12 Å. At a charge of −1, with one unpaired electron and 80% of the atoms' spin on one Rh, it has 6 O at 2.13 to 2.38 Å, where Sc had 6 O at 2.12 Å. At a charge of +2, with two unpaired electrons and 63% of the atoms' spin on one Rh, it has 6 O at 1.96 Å, where Sc had 6 O at 2.12 Å. At a charge of −2, with two unpaired electrons and 84% of the atoms' spin on one Rh, it has 6 O at 2.36 Å, where Sc had 6 O at 2.12 Å.", "The defect's own relaxation in HSE06 gained 1.34 eV at +4, 0.09 eV at +3, 0.04 eV at +2, 0.03 eV at +1, 0.00 eV at 0, 0.01 eV at −1, 0.02 eV at −2, 0.03 eV at −3 and 0.03 eV at −4.", "At a charge of −1 the defect can capture a hole from the valence-band top, which frees 4.05 eV. The atoms then move, by 2.1 amu^½ Å in mass-weighted distance, and give 1.59 eV to phonons, so the emission peaks at 2.46 eV. Of that relaxation, 0.33 eV is the correction for the cell's size, mostly for the ions' polarisation beyond it. The motion and its forces are only those within the cell. By the forces that set off that motion, the phonons' mean energy is 56 meV, and so the Huang–Rhys factor is 28. That makes the band 0.71 eV wide at half its height in the cold, and 0.79 eV at 300 K. The two states' parabolas cross 0.95 eV up, which is the classical barrier to capture without light. Any error in HSE06's gap passes into these energies. Stiff modes rule the phonons' mean energy, so the Huang–Rhys factor is a lower bound. This isn't the light of a transition within Rh's own d or f shells, which wasn't calculated. This hybrid's light, as it's calculated here, wasn't checked against measurement.", "Where Rh has a partly filled d or f shell, its levels are less sure, since its starting structures and spins come from semilocal functionals, and a hybrid too can misplace such a shell. That near the valence-band top, and at so high a charge, (+4/+2) may not lie in the gap at all, given the error of the correction for the cell's size. That near the conduction-band bottom, and at so high a charge, (−2/−4) may not lie in the gap at all, given the error of the correction for the cell's size.", "HSE06 often makes so wide a gap too narrow, by a few tenths of an eV or, in the widest, by over 2 eV, so levels may lie further from one edge or both than is given, and one just inside the true gap may be missed.", "The search can miss holes that are trapped on separate anions, and the hybrid was given a further start for them only where its notes say so, on one choice of atoms. So a state with several holes may lie lower than any here, by some tenths of an eV or more, which would move or add levels on the valence band's side."], "on DD-RSH-CAM": ["Our DFT code then relaxed the perfect cell and eleven of the defect's structures in DD-RSH-CAM, on the same lattice. The perfect cell's atoms moved by up to 0.01 Å, which gained 0.05 eV, and the defect's structures were given the same moves beforehand. The valence-band top and the gap of 7.28 eV are DD-RSH-CAM's by our DFT code for the crystal's own cell, whose atoms were relaxed likewise, but on a k-mesh and with its symmetry kept. That widened the gap by 0.05 eV. DD-RSH-CAM's share of exact exchange falls from 100% at short range to 24% at long range, which is the inverse of the crystal's electronic permittivity, and is half way between at 0.3 Å.", "At a charge of +4 the last holes include some on the host's atoms, up to 6.4 Å from the guest. Their level of 0.74 eV is hardly deeper, if at all, than that of a hole in the perfect crystal, which we estimate at 1.25 eV. So that charge isn't counted. Whether a charge more positive than +2 is stable isn't known.", "At each structure's end our DFT code searched for a lower electronic state, with the net spin free. The atoms were held in that search, so it can miss a state that is lower only once they have moved. For the states that count it found none more than 0.03 eV lower.", "At a charge of +4 the defect was also relaxed from the structure and spin that it has in HSE06, which gave no clearly lower state that it holds tightly.", "As the Fermi level rises through the gap, the defect's charge seems to go from +4 to +2, then +1, then 0, then −1, then −2, then −4. (+4/+2) isn't settled, and came out 0.74 eV above the valence-band top and 6.53 eV below the conduction-band bottom. It takes more than one electron at once (negative U), and there the charge +3 lies 0.34 eV higher. (+2/+1) lies 1.24 eV above the valence-band top and 6.04 eV below the conduction-band bottom. (+1/0) lies 2.25 eV above the valence-band top and 5.02 eV below the conduction-band bottom. (0/−1) lies 4.71 eV above the valence-band top and 2.57 eV below the conduction-band bottom. (−1/−2) lies 5.08 eV above the valence-band top and 2.20 eV below the conduction-band bottom. (−2/−4) lies 6.71 eV above the valence-band top and 0.57 eV below the conduction-band bottom. It takes more than one electron at once (negative U), and there the charge −3 lies 0.36 eV higher.", "Counting from the valence-band top, the study from r²SCAN's energies, in HSE06's gap of 5.7 eV, has (+3/+2) at 0.49 eV; (+2/+1) at 1.08 eV; (+1/0) at 1.81 eV; (0/−1) at 4.10 eV; (−1/−2) at 4.36 eV; (−2/−4) at 5.18 eV. That puts (+3/+2) 5.20 eV, (+2/+1) 4.61 eV, (+1/0) 3.89 eV, (0/−1) 1.59 eV, (−1/−2) 1.34 eV and (−2/−4) 0.52 eV below HSE06's conduction-band bottom.", "At a charge of 0, it has 6 O at 2.07 Å, where Sc had 6 O at 2.12 Å. At a charge of −1, with one unpaired electron and 83% of the atoms' spin on one Rh, it has 6 O at 2.13 to 2.39 Å, where Sc had 6 O at 2.12 Å. At a charge of +2, with two unpaired electrons and 72% of the atoms' spin on one Rh, it has 6 O at 1.95 Å, where Sc had 6 O at 2.12 Å. At a charge of −2, with two unpaired electrons and 87% of the atoms' spin on one Rh, it has 6 O at 2.37 Å, where Sc had 6 O at 2.12 Å.", "The defect's own relaxation in DD-RSH-CAM gained 1.16 eV at +4, 0.25 eV at +3, 0.10 eV at +2, 0.06 eV at +1, 0.01 eV at 0, 0.01 eV at −1, 0.04 eV at −2, 0.10 eV at −3 and 0.09 eV at −4.", "At a charge of −1 the defect can capture a hole from the valence-band top, which frees 4.71 eV. The atoms then move, by 2.2 amu^½ Å in mass-weighted distance, and give 1.73 eV to phonons, so the emission peaks at 2.98 eV. Of that relaxation, 0.35 eV is the correction for the cell's size, mostly for the ions' polarisation beyond it. The motion and its forces are only those within the cell. By the forces that set off that motion, the phonons' mean energy is 57 meV, and so the Huang–Rhys factor is 30. That makes the band 0.74 eV wide at half its height in the cold, and 0.82 eV at 300 K. The two states' parabolas cross 1.3 eV up, which is the classical barrier to capture without light. Any error in DD-RSH-CAM's gap passes into these energies. Stiff modes rule the phonons' mean energy, so the Huang–Rhys factor is a lower bound. This isn't the light of a transition within Rh's own d or f shells, which wasn't calculated. This hybrid's light, as it's calculated here, wasn't checked against measurement.", "Where Rh has a partly filled d or f shell, its levels are less sure, since its starting structures and spins come from semilocal functionals, and a hybrid too can misplace such a shell.", "In our tests on oxides of Zn, Cd or main-group metals, DD-RSH-CAM's gap was usually wider than the measured one, in nine of them by 0.7 eV on average. So this gap may be too wide, and levels may lie nearer one edge or both than is given.", "The search can miss holes that are trapped on separate anions, and the hybrid was given a further start for them only where its notes say so, on one choice of atoms. So a state with several holes may lie lower than any here, by some tenths of an eV or more, which would move or add levels on the valence band's side.", "No charge more positive than +4 was calculated, though it may reach one, so a level may be missing, and the formation energy too high."]}, "run_times": ["HSE06 single point, with a search for lower states, in our DFT code (80 atoms): 18 s on one H200.", "HSE06 relaxation, with a search for lower states, in our DFT code (80 atoms): 15 s on one H200.", "HSE06 band edges of the host in our DFT code (40 atoms): 44 s on 16 vCPUs (AMD EPYC).", "HSE06 relaxation of the host's own cell in our DFT code (40 atoms): 368 s on 8 vCPUs (Intel Xeon).", "HSE06 band edges of the host in our DFT code (40 atoms): 79 s on 8 vCPUs (AMD EPYC).", "HSE06 relaxation, with a search for lower states, in our DFT code, 12 runs (80 atoms): 717 to 4,082 s each on 8 vCPUs (AMD EPYC, Intel Xeon).", "DD-RSH-CAM single point, with a search for lower states, in our DFT code, 2 runs (80 atoms): 364 to 509 s each on 8 vCPUs (AMD EPYC).", "DD-RSH-CAM relaxation, with a search for lower states, in our DFT code, 13 runs (80 atoms): 453 to 12,820 s each on 8 vCPUs (AMD EPYC, Intel Xeon).", "DD-RSH-CAM band edges of the host in our DFT code, 2 runs (40 atoms): 67 to 193 s each on 16 vCPUs (AMD EPYC, Intel Xeon).", "DD-RSH-CAM relaxation of the host's own cell in our DFT code (40 atoms): 847 s on 8 vCPUs (Intel Xeon).", "HSE06 single point, with a search for lower states, in our DFT code (80 atoms): 463 s on 8 vCPUs (Intel Xeon).", "HSE06 single point of a reference in our DFT code, 2 runs (1 to 2 atoms): 18 to 34 s each on 8 vCPUs (AMD EPYC).", "r²SCAN single point, with a search for lower states, in our DFT code, 8 runs (80 atoms): 55 to 584 s each on 8 vCPUs (AMD EPYC, Intel Xeon).", "r²SCAN single point of a reference in our DFT code, 2 runs (1 to 2 atoms): 3 to 11 s each on 8 vCPUs (AMD EPYC).", "G₀W₀ of the host in our DFT code (40 atoms): 17 s on 16 vCPUs (AMD EPYC).", "G₀W₀ of a doped supercell in our DFT code (80 atoms): 62 s on 16 vCPUs (AMD EPYC)."]}